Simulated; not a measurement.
{"formula": "TlEuCl3", "space_group": "Cmcm", "property": "effective masses", "method": {"name": "r²SCAN+rVV10 without spin–orbit coupling or phonons, as the bare bands' conductivity masses, averaged over each edge's carriers at 300 K", "program": "The DFT code and BoltzTraP2 26.3.1", "known_error": "We have no test on magnets or on bands as narrow as its holes', whose masses depend strongly on the functional, and whose real carriers often hop as small polarons."}, "notes": ["A carrier's mass is the harmonic mean over directions.", "The distance to the next band is the least at one k-point, among the states within 0.1 eV of the edge.", "A density-of-states mass is that of one band with both spins which would hold as many carriers.", "The moments are held in their order, which a real crystal may have lost at 300 K. Another order, even of nearly the same energy, can halve or double a heavy mass.", "Values are capped at 50 mₑ. A heavier mass is only rough, and the interpolation's noise can make it far too light.", "r²SCAN+rVV10 puts europium's filled 4f states too high, so the holes here may be theirs where a real crystal's aren't.", "Coordinates of k are in the reciprocal axes of the conventional cell.", "The remaining notes are on the crystal's structure and ground state.", "r²SCAN can make the volume of a compound of divalent Eu 5% too small.", "r²SCAN puts europium's filled 4f states too high, so the real gap may be much wider than r²SCAN's.", "The ground state's two gaps alone don't show whether spin–orbit coupling has inverted the bands.", "With spin–orbit coupling a gap in r²SCAN+rVV10 is usually too narrow, unless the bands are inverted, so it needn't be nearer the real one than the gap without.", "r²SCAN+rVV10 can choose the wrong magnetic order, or give one to a crystal that really has none."], "caution": "Some of these results are doubtful; see the notes after them.", "values": {"electron_mass_mₑ": 0.51, "electron_masses_by_direction_mₑ": {"along a": 0.45, "along b": 0.48, "along c": 0.63}, "electron_density_of_states_mass_mₑ": 0.31, "effective_density_of_conduction_states_at_300_K_per_cm3": 4.4e+18, "conduction_bottom_at": "zone-boundary point k = (0, 1, 0)", "distance_to_the_next_conduction_band_of_its_spin_eV": 0.71, "distance_to_the_conduction_bottom_of_the_other_spin_eV": 0.2, "hole_mass_mₑ": 26, "hole_masses_by_direction_mₑ": {"along c": 17, "along a": 18, "along b": "over 50"}, "hole_density_of_states_mass_mₑ": 23, "effective_density_of_valence_states_at_300_K_per_cm3": 2.8e+21, "valence_top_at": "Γ", "distance_to_the_next_valence_band_of_its_spin_eV": 0.0, "distance_to_the_valence_top_of_the_other_spin_eV": "over 3"}, "structure": {"cell": {"a": 4.225, "b": 13.256, "c": 10.577}, "sites": [["Tl", "4c", 0, 0.2515, 0.25], ["Eu", "4a", 0, 0, 0], ["Cl", "4c", 0, 0.9262, 0.25], ["Cl", "8f", 0, 0.3608, 0.5516]], "relaxed_in": "r²SCAN+rVV10", "starting_structure": "a calculated one from the Open Quantum Materials Database"}, "ground_state": {"method": "r²SCAN+rVV10", "program": "dft", "energy_above_hull_meV_per_atom": 44, "magnetic_order": "ferromagnetic", "kind_of_order_is_decided_in_this_method": false}, "notes_on_the_results": {"notes": ["Spin–orbit coupling, which is left out, takes much of r²SCAN+rVV10's gap, so the real masses may be far from these, and even several times lighter.", "The valence band comes within 0.02 eV of its top at the zone-boundary point k = (0, 1, 0) too.", "Holes, whose edge lies at Γ: 16.8 mₑ along c, 18.5 along a and 1000 along b, with a harmonic mean of 26.2. Their band comes within 0.02 eV of that edge at the zone-boundary point k = (0, 1, 0), where the gap counts as direct. Their density-of-states mass, that of one band with both spins which would hold as many carriers as all their valleys do, is 23.4 mₑ. At the edge's own wavevector, the next band of its spin lies 0.01 eV lower. Among the states within 0.1 eV of the edge, that vertical distance falls to zero. The other spin's edge lies about 3.66 eV lower.", "The gap of these bands, 0.48 eV, is well under HSE06's, 2.46, so their edges may be other states than the real ones, or have other shapes.", "The remaining notes are on the crystal's structure and ground state.", "The magnetic order is undecided, since the lowest states are too close to rank with confidence.", "The gap depends on the order: in r²SCAN+rVV10 and on the same k-points, another state, with opposed spins and no net moment, has a gap that is 0.09 eV wider."]}, "run_times": {"this_property": ["r²SCAN+rVV10 single point with band energies, 5 runs (10 atoms, 160 k-points, spin-polarised): from 18 s (bands at 194 k-points) to 49 s (bands at 320 k-points) on 16 vCPUs, summing to 2.8 min.", "BoltzTraP2, band interpolation and Boltzmann transport (10 atoms, 17 bands, 303 irreducible k-points): 8 s on 4 vCPUs (AMD EPYC).", "Together these used 45 vCPU-minutes."]}}